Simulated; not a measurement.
{"material": "amorphous B₂Si₂O₇ on SiGe", "family": "amorphous insulators on silicon, germanium and other cubic channels", "design": {"channel": "SiGe", "host": "B", "guest": "Si", "share": 0.5, "nitrogen": 0}, "what": "one periodic stack of amorphous B₂Si₂O₇ and SiGe(001), with two interfaces", "formula": "B26Ge44O107Si70", "method": "A stack is periodic, with two abrupt interfaces on SiGe(001), and has no native oxide, interlayer, hydrogen or fixed charge. The insulator has just enough extra anions to take the electrons of the faces' cut bonds. The channel is an unstrained, ordered cell of eight atoms, and not a random alloy. The insulator was melted and quenched between the faces by the learned potential PET-MAD, with every mass set to 25 u, under restraints that keep the channel whole, its back bonds free of anions, the anions apart and the film unpolarised. Then r²SCAN relaxed it for up to about eight steps at one k-point, with the channel's inner planes held, and lined up the two sides by the potentials at their atoms. The insulator's edges are medians over 6 cells of the glass alone, which PET-MAD quenched and r²SCAN relaxed. They are from PBE0 with 1/ε∞ of exact exchange, in one snapshot of PET-MAD's zero-point and 300 K vibrations. The channel's edges are HSE06's at r²SCAN's lattice, with the valence edge raised as spin–orbit coupling raises r²SCAN's. The code is our DFT code, but for the channel's lattice and spin–orbit shift and the glass's ε∞, which are VASP's.", "check_against_measurements": {"summary": "This method failed its check, against internal photoemission from one group on 12 channels and photoemission from seven groups on silicon. Between channels, a change in the insulator's conduction edge over the channel's valence edge was 0.68 eV off (root mean square), where 0.5 was allowed and predicting no change gives 0.70. A change of insulator was 0.69 eV off for electrons, against 0.64, and 0.87 for holes, against 0.92. Without silica, both were about twice as far off as predicting no change. Against internal photoemission, the conduction edges of insulators other than silica lay 0.5 eV too low on silicon, on average, and 0.5 eV too high on germanium. Barriers for holes were 0.7 eV too high on average, and Al₂O₃'s and HfO₂'s on silicon 0.9 to 2.3 eV too high. Nine of the alloy channels weren't compared, SiGe among them. The channel's gap, which the barrier for electrons subtracts, is unchecked, as are the density, the permittivity and the bonds.", "properties": {}}, "caveats": ["The potential feels no long-range field, and it sets where the ions near the interface end up, and so the interface's dipole. Melting eight pairs again in r²SCAN moved their mean barriers by up to 0.7 eV, and the standard errors leave that out.", "A stack has a gap if r²SCAN gives it over 0.3 eV at its one k-point. The others are averaged in, and the mean is unsound if they are the majority.", "By our own rule, a cell is partly crystallised if its cations' strongest Bragg peak is over half a perfect crystal's. Glassy ones have 0.15 to 0.4 of it, and some lie between.", "The hybrid's gaps of these glasses can miss those of real films by about 2 eV either way. Silica's is 9.9 eV against a measured 8.9 (Afanas'ev and Stesmans, 2000)."], "this_stack": {"electron_barrier_ev": 4.085, "hole_barrier_ev": 5.461, "r2scan_gap_at_one_k_point_ev": 0.78}, "mean_of_all_stacks": {"electron_barrier_ev": 4.119, "hole_barrier_ev": 5.427, "percent_with_a_gap": 90.0}, "partly_crystallised": false, "strongest_bragg_peak_of_the_cations": 0.161, "mean_atom_of_the_channel_faces": {"bonds_to_insulator_anions": 2.0, "bonds_to_insulator_cations": 0.0, "bonds_along_the_face": 0.0, "share_with_under_four_bonds": 0.062}, "largest_force_left_ev_angstrom": 0.144, "quench_ps": 13.8, "structure_from_learned_potential": {"lattice_angstrom": [[11.106, 0.0, 0.0], [0.0, 11.106, 0.0], [0.0, 0.0, 34.119]], "sites_fractional": [["Si", 0.9796, 0.9748, 0.4038], ["Ge", 0.271, 0.2611, 0.4065], ["Si", 0.0428, 0.5119, 0.4135], ["Ge", 0.2391, 0.7336, 0.4049], ["Si", 0.5258, 0.0123, 0.4023], ["Ge", 0.7293, 0.2185, 0.4031], ["Si", 0.4746, 0.4736, 0.4123], ["Ge", 0.7777, 0.7673, 0.4046], ["Si", 0.1255, 0.3735, 0.3678], ["Ge", 0.3854, 0.1241, 0.3648], ["Si", 0.1201, 0.8708, 0.3651], ["Ge", 0.3853, 0.6168, 0.3676], ["Si", 0.6158, 0.3735, 0.369], ["Ge", 0.8788, 0.1164, 0.3638], ["Si", 0.6293, 0.8716, 0.3642], ["Ge", 0.8917, 0.6124, 0.3705], ["Si", 0.0035, 0.25, 0.3267], ["Ge", 0.247, 0.001, 0.3265], ["Si", 0.0014, 0.7434, 0.3258], ["Ge", 0.2477, 0.5002, 0.3261], ["Si", 0.504, 0.2524, 0.3249], ["Ge", 0.7466, 0.9993, 0.3235], ["Si", 0.5032, 0.7465, 0.3262], ["Ge", 0.7474, 0.4997, 0.3289], ["Si", 0.1223, 0.125, 0.2848], ["Ge", 0.3778, 0.375, 0.2848], ["Si", 0.1223, 0.625, 0.2848], ["Ge", 0.3778, 0.875, 0.2848], ["Si", 0.6223, 0.125, 0.2848], ["Ge", 0.8778, 0.375, 0.2848], ["Si", 0.6223, 0.625, 0.2848], ["Ge", 0.8778, 0.875, 0.2848], ["Si", 0.0027, 0.0, 0.2441], ["Ge", 0.2472, 0.25, 0.2441], ["Si", 0.0027, 0.5, 0.2441], ["Ge", 0.2472, 0.75, 0.2441], ["Si", 0.5027, 0.0, 0.2441], ["Ge", 0.7472, 0.25, 0.2441], ["Si", 0.5027, 0.5, 0.2441], ["Ge", 0.7472, 0.75, 0.2441], ["Si", 0.1223, 0.375, 0.2034], ["Ge", 0.3778, 0.125, 0.2034], ["Si", 0.1223, 0.875, 0.2034], ["Ge", 0.3778, 0.625, 0.2034], ["Si", 0.6223, 0.375, 0.2034], ["Ge", 0.8778, 0.125, 0.2034], ["Si", 0.6223, 0.875, 0.2034], ["Ge", 0.8778, 0.625, 0.2034], ["Si", 0.0027, 0.25, 0.1628], ["Ge", 0.2472, 0.0, 0.1628], ["Si", 0.0027, 0.75, 0.1628], ["Ge", 0.2472, 0.5, 0.1628], ["Si", 0.5027, 0.25, 0.1628], ["Ge", 0.7472, 0.0, 0.1628], ["Si", 0.5027, 0.75, 0.1628], ["Ge", 0.7472, 0.5, 0.1628], ["Si", 0.1223, 0.125, 0.1221], ["Ge", 0.3778, 0.375, 0.1221], ["Si", 0.1223, 0.625, 0.1221], ["Ge", 0.3778, 0.875, 0.1221], ["Si", 0.6223, 0.125, 0.1221], ["Ge", 0.8778, 0.375, 0.1221], ["Si", 0.6223, 0.625, 0.1221], ["Ge", 0.8778, 0.875, 0.1221], ["Si", 0.0049, 0.0018, 0.0825], ["Ge", 0.2424, 0.2542, 0.0812], ["Si", 0.0077, 0.4994, 0.0804], ["Ge", 0.2477, 0.7484, 0.0808], ["Si", 0.5112, 0.9935, 0.0818], ["Ge", 0.7424, 0.251, 0.0807], ["Si", 0.5024, 0.4997, 0.0816], ["Ge", 0.7452, 0.7486, 0.0784], ["Si", 0.1248, 0.3783, 0.036], ["Ge", 0.3842, 0.1269, 0.0486], ["Si", 0.1212, 0.8787, 0.041], ["Ge", 0.4092, 0.6523, 0.042], ["Si", 0.6164, 0.3752, 0.0382], ["Ge", 0.886, 0.1324, 0.044], ["Si", 0.6193, 0.873, 0.034], ["Ge", 0.8903, 0.6299, 0.0402], ["Si", 0.971, 0.2738, 0.9988], ["Ge", 0.2644, 0.0022, 0.0062], ["Si", 0.9906, 0.7743, 0.9982], ["Ge", 0.2747, 0.5174, 0.0092], ["Si", 0.493, 0.2369, 0.0019], ["Ge", 0.784, 0.9874, 0.0022], ["Si", 0.491, 0.8378, 0.9769], ["Ge", 0.7698, 0.4899, 0.003], ["O", 0.0574, 0.0627, 0.4315], ["O", 0.7828, 0.959, 0.7854], ["O", 0.0938, 0.3567, 0.5954], ["O", 0.2315, 0.098, 0.9653], ["O", 0.8453, 0.4355, 0.6904], ["B", 0.0402, 0.4511, 0.4954], ["O", 0.4535, 0.6552, 0.6519], ["O", 0.4373, 0.0976, 0.9252], ["O", 0.5002, 0.9619, 0.5578], ["O", 0.2329, 0.7089, 0.6695], ["O", 0.2869, 0.7805, 0.4527], ["O", 0.5268, 0.5476, 0.4502], ["Si", 0.3914, 0.3927, 0.8127], ["Si", 0.7681, 0.5399, 0.6676], ["O", 0.5168, 0.4926, 0.9341], ["O", 0.7906, 0.2724, 0.4478], ["B", 0.5109, 0.0851, 0.5601], ["O", 0.7308, 0.5646, 0.9588], ["O", 0.0934, 0.8258, 0.6311], ["O", 0.0245, 0.5558, 0.5858], ["O", 0.6507, 0.6287, 0.5158], ["O", 0.7684, 0.4977, 0.6217], ["Si", 0.6625, 0.9887, 0.7592], ["O", 0.8843, 0.8671, 0.9877], ["Si", 0.7744, 0.2809, 0.5708], ["O", 0.3696, 0.6232, 0.8917], ["O", 0.7899, 0.0641, 0.9564], ["O", 0.8723, 0.3747, 0.9872], ["O", 0.4325, 0.1154, 0.6586], ["Si", 0.571, 0.2599, 0.7663], ["O", 0.7901, 0.3459, 0.839], ["O", 0.9269, 0.5398, 0.8387], ["O", 0.5557, 0.5142, 0.6131], ["O", 0.4589, 0.2636, 0.7355], ["O", 0.139, 0.9268, 0.5614], ["B", 0.9611, 0.5779, 0.5522], ["B", 0.6642, 0.4667, 0.6027], ["O", 0.2485, 0.032, 0.7014], ["O", 0.704, 0.3837, 0.9091], ["O", 0.6315, 0.9516, 0.8439], ["O", 0.2947, 0.541, 0.9584], ["O", 0.7014, 0.5561, 0.8135], ["Si", 0.6552, 0.589, 0.4701], ["B", 0.3465, 0.3062, 0.7448], ["Si", 0.4118, 0.5936, 0.935], ["O", 0.3569, 0.8857, 0.9863], ["O", 0.8467, 0.1964, 0.8975], ["B", 0.9364, 0.9275, 0.8882], ["B", 0.3508, 0.6158, 0.8525], ["O", 0.7095, 0.7018, 0.4462], ["O", 0.8675, 0.2367, 0.7397], ["O", 0.6963, 0.8825, 0.6406], ["O", 0.6251, 0.5537, 0.6779], ["O", 0.7213, 0.1841, 0.5396], ["O", 0.4025, 0.5251, 0.8313], ["O", 0.0901, 0.3538, 0.5143], ["O", 0.9319, 0.9829, 0.5292], ["O", 0.1339, 0.6227, 0.4208], ["O", 0.5178, 0.3187, 0.8072], ["B", 0.5281, 0.1376, 0.635], ["Si", 0.5262, 0.8804, 0.8194], ["O", 0.1829, 0.7799, 0.8937], ["O", 0.8825, 0.8812, 0.4227], ["B", 0.5247, 0.055, 0.9495], ["O", 0.0152, 0.3027, 0.6937], ["Si", 0.195, 0.8895, 0.6032], ["O", 0.8706, 0.9713, 0.8578], ["O", 0.4493, 0.9392, 0.4346], ["O", 0.5598, 0.8923, 0.7731], ["Si", 0.1945, 0.1126, 0.7364], ["B", 0.9589, 0.3997, 0.6776], ["O", 0.9956, 0.1962, 0.9594], ["Si", 0.7683, 0.9132, 0.8305], ["O", 0.9496, 0.8069, 0.8937], ["O", 0.0497, 0.1296, 0.7337], ["O", 0.8251, 0.0755, 0.6607], ["O", 0.0293, 0.7103, 0.6858], ["O", 0.0005, 0.5507, 0.5148], ["O", 0.8057, 0.9302, 0.5831], ["O", 0.6851, 0.9691, 0.7133], ["O", 0.2519, 0.1087, 0.8522], ["O", 0.5202, 0.1411, 0.5949], ["O", 0.3336, 0.4036, 0.7692], ["O", 0.1311, 0.0565, 0.4956], ["Si", 0.9041, 0.1164, 0.9322], ["O", 0.0581, 0.7256, 0.9589], ["Si", 0.7371, 0.7111, 0.5429], ["B", 0.449, 0.9117, 0.5256], ["B", 0.9135, 0.7492, 0.6832], ["O", 0.7722, 0.7675, 0.8348], ["O", 0.0116, 0.4674, 0.6487], ["B", 0.1366, 0.105, 0.4595], ["O", 0.0657, 0.1562, 0.5598], ["O", 0.6761, 0.7568, 0.5842], ["O", 0.4764, 0.7116, 0.9542], ["O", 0.8988, 0.3327, 0.5534], ["O", 0.5573, 0.936, 0.9478], ["B", 0.2138, 0.7894, 0.8546], ["Si", 0.3872, 0.8679, 0.4704], ["O", 0.517, 0.1525, 0.5258], ["O", 0.671, 0.3841, 0.5733], ["O", 0.278, 0.7015, 0.8355], ["O", 0.2664, 0.2483, 0.9042], ["Si", 0.0586, 0.7266, 0.911], ["O", 0.7851, 0.8328, 0.5211], ["Si", 0.6675, 0.6683, 0.842], ["O", 0.7401, 0.4696, 0.4659], ["O", 0.3483, 0.9585, 0.5066], ["B", 0.1191, 0.7492, 0.6621], ["O", 0.6652, 0.615, 0.8866], ["O", 0.1774, 0.8901, 0.8344], ["Si", 0.7719, 0.9474, 0.6762], ["O", 0.6226, 0.1064, 0.4205], ["O", 0.2203, 0.1901, 0.4502], ["Si", 0.8197, 0.4693, 0.8146], ["O", 0.4907, 0.8175, 0.5021], ["O", 0.3979, 0.8818, 0.6669], ["Si", 0.0676, 0.0292, 0.5368], ["B", 0.8406, 0.917, 0.5443], ["B", 0.8064, 0.3359, 0.7523], ["O", 0.806, 0.2235, 0.6128], ["O", 0.6833, 0.339, 0.7515], ["Si", 0.6558, 0.5155, 0.9213], ["B", 0.2748, 0.2225, 0.8647], ["B", 0.044, 0.46, 0.6103], ["O", 0.6141, 0.122, 0.7703], ["O", 0.2466, 0.2479, 0.7329], ["B", 0.7196, 0.3486, 0.4693], ["O", 0.3736, 0.3752, 0.4251], ["O", 0.6245, 0.3049, 0.4909], ["O", 0.8547, 0.6356, 0.5556], ["O", 0.8875, 0.8677, 0.6883], ["O", 0.2456, 0.0102, 0.6246], ["Si", 0.3532, 0.7564, 0.647], ["O", 0.9362, 0.4136, 0.8953], ["O", 0.388, 0.282, 0.9709], ["B", 0.5443, 0.5757, 0.648], ["O", 0.302, 0.314, 0.8401], ["O", 0.8228, 0.6708, 0.6756], ["O", 0.0257, 0.4452, 0.4552], ["B", 0.969, 0.5157, 0.8757], ["O", 0.3075, 0.7926, 0.6024], ["B", 0.6199, 0.2142, 0.5181], ["Si", 0.2647, 0.9998, 0.8209], ["B", 0.7244, 0.8563, 0.6026], ["O", 0.9845, 0.0076, 0.9143], ["Si", 0.0416, 0.2975, 0.5556], ["Si", 0.3255, 0.1815, 0.941], ["Si", 0.8185, 0.3317, 0.8852], ["B", 0.7544, 0.1553, 0.6413], ["O", 0.5398, 0.738, 0.8325], ["O", 0.3984, 0.9428, 0.8264], ["O", 0.233, 0.0479, 0.7775], ["O", 0.6355, 0.1652, 0.652], ["O", 0.5689, 0.1284, 0.9794], ["O", 0.8653, 0.428, 0.7719], ["B", 0.978, 0.2239, 0.7226], ["O", 0.0447, 0.5917, 0.8948], ["Si", 0.3314, 0.012, 0.6633]]}, "structure_after_r2scan": {"lattice_angstrom": [[11.106, 0.0, 0.0], [0.0, 11.106, 0.0], [0.0, 0.0, 34.119]], "sites_fractional": [["Si", 0.9852, 0.9716, 0.4033], ["Ge", 0.2664, 0.2651, 0.4062], ["Si", 0.0384, 0.5158, 0.4114], ["Ge", 0.2337, 0.7343, 0.4027], ["Si", 0.5314, 0.0075, 0.4033], ["Ge", 0.7254, 0.221, 0.4037], ["Si", 0.47, 0.4756, 0.4094], ["Ge", 0.7786, 0.7724, 0.4036], ["Si", 0.1246, 0.3755, 0.3671], ["Ge", 0.3817, 0.1192, 0.3681], ["Si", 0.1174, 0.8678, 0.3628], ["Ge", 0.3831, 0.6216, 0.3665], ["Si", 0.6125, 0.371, 0.3684], ["Ge", 0.8817, 0.1216, 0.3665], ["Si", 0.6329, 0.8743, 0.3629], ["Ge", 0.8875, 0.6148, 0.3701], ["Si", 0.0031, 0.2509, 0.3263], ["Ge", 0.2468, 0.9999, 0.3261], ["Si", 0.9985, 0.7412, 0.3245], ["Ge", 0.2478, 0.501, 0.3254], ["Si", 0.499, 0.2473, 0.3255], ["Ge", 0.7518, 0.0039, 0.3236], ["Si", 0.5044, 0.7487, 0.3255], ["Ge", 0.7455, 0.4978, 0.3283], ["Si", 0.1223, 0.125, 0.2848], ["Ge", 0.3778, 0.375, 0.2848], ["Si", 0.1223, 0.625, 0.2848], ["Ge", 0.3778, 0.875, 0.2848], ["Si", 0.6223, 0.125, 0.2848], ["Ge", 0.8778, 0.375, 0.2848], ["Si", 0.6223, 0.625, 0.2848], ["Ge", 0.8778, 0.875, 0.2848], ["Si", 0.0027, 0.0, 0.2441], ["Ge", 0.2472, 0.25, 0.2441], ["Si", 0.0027, 0.5, 0.2441], ["Ge", 0.2472, 0.75, 0.2441], ["Si", 0.5027, 0.0, 0.2441], ["Ge", 0.7472, 0.25, 0.2441], ["Si", 0.5027, 0.5, 0.2441], ["Ge", 0.7472, 0.75, 0.2441], ["Si", 0.1223, 0.375, 0.2034], ["Ge", 0.3778, 0.125, 0.2034], ["Si", 0.1223, 0.875, 0.2034], ["Ge", 0.3778, 0.625, 0.2034], ["Si", 0.6223, 0.375, 0.2034], ["Ge", 0.8778, 0.125, 0.2034], ["Si", 0.6223, 0.875, 0.2034], ["Ge", 0.8778, 0.625, 0.2034], ["Si", 0.0027, 0.25, 0.1628], ["Ge", 0.2472, 0.0, 0.1628], ["Si", 0.0027, 0.75, 0.1628], ["Ge", 0.2472, 0.5, 0.1628], ["Si", 0.5027, 0.25, 0.1628], ["Ge", 0.7472, 0.0, 0.1628], ["Si", 0.5027, 0.75, 0.1628], ["Ge", 0.7472, 0.5, 0.1628], ["Si", 0.1223, 0.125, 0.1221], ["Ge", 0.3778, 0.375, 0.1221], ["Si", 0.1223, 0.625, 0.1221], ["Ge", 0.3778, 0.875, 0.1221], ["Si", 0.6223, 0.125, 0.1221], ["Ge", 0.8778, 0.375, 0.1221], ["Si", 0.6223, 0.625, 0.1221], ["Ge", 0.8778, 0.875, 0.1221], ["Si", 0.003, 0.0034, 0.0825], ["Ge", 0.2394, 0.2572, 0.0816], ["Si", 0.0038, 0.5019, 0.0802], ["Ge", 0.2455, 0.749, 0.0808], ["Si", 0.507, 0.9966, 0.082], ["Ge", 0.7404, 0.2534, 0.0809], ["Si", 0.4992, 0.5015, 0.0821], ["Ge", 0.7432, 0.7507, 0.0787], ["Si", 0.1206, 0.3804, 0.0353], ["Ge", 0.3785, 0.1289, 0.0483], ["Si", 0.1177, 0.8787, 0.0405], ["Ge", 0.4131, 0.6582, 0.0424], ["Si", 0.611, 0.3768, 0.0382], ["Ge", 0.8846, 0.1359, 0.0439], ["Si", 0.6164, 0.8768, 0.035], ["Ge", 0.8838, 0.6305, 0.0391], ["Si", 0.9658, 0.2773, 0.9983], ["Ge", 0.2603, 0.0024, 0.0061], ["Si", 0.982, 0.7785, 0.9983], ["Ge", 0.2759, 0.5227, 0.0106], ["Si", 0.4852, 0.2404, 0.0016], ["Ge", 0.7788, 0.9929, 0.003], ["Si", 0.4907, 0.8426, 0.9786], ["Ge", 0.7615, 0.4906, 0.0021], ["O", 0.0814, 0.0395, 0.4312], ["O", 0.7591, 0.9658, 0.7855], ["O", 0.0593, 0.3803, 0.5937], ["O", 0.2271, 0.0949, 0.9642], ["O", 0.8109, 0.4518, 0.6872], ["B", 0.014, 0.4613, 0.4937], ["O", 0.427, 0.684, 0.65], ["O", 0.4345, 0.0995, 0.925], ["O", 0.4059, 0.0201, 0.5568], ["O", 0.2059, 0.7373, 0.6675], ["O", 0.2792, 0.7913, 0.4495], ["O", 0.5226, 0.5551, 0.4461], ["Si", 0.3691, 0.3912, 0.8163], ["Si", 0.7366, 0.5595, 0.6648], ["O", 0.5002, 0.498, 0.9327], ["O", 0.7805, 0.2862, 0.4481], ["B", 0.4526, 0.1344, 0.5572], ["O", 0.7196, 0.5615, 0.9571], ["O", 0.0592, 0.833, 0.6257], ["O", 0.9853, 0.5792, 0.5841], ["O", 0.6189, 0.6518, 0.5122], ["O", 0.7351, 0.5223, 0.6185], ["Si", 0.6401, 0.9958, 0.7588], ["O", 0.8753, 0.8704, 0.9878], ["Si", 0.7345, 0.3022, 0.5687], ["O", 0.3599, 0.6506, 0.8938], ["O", 0.7825, 0.0692, 0.9568], ["O", 0.864, 0.3747, 0.9865], ["O", 0.3846, 0.1469, 0.6526], ["Si", 0.546, 0.2655, 0.7679], ["O", 0.7753, 0.3482, 0.8374], ["O", 0.9075, 0.5444, 0.8364], ["O", 0.5222, 0.5392, 0.6105], ["O", 0.4301, 0.2687, 0.7385], ["O", 0.1128, 0.9502, 0.5586], ["B", 0.9311, 0.5979, 0.5484], ["B", 0.6303, 0.4923, 0.5994], ["O", 0.2252, 0.0549, 0.7021], ["O", 0.6833, 0.3849, 0.9068], ["O", 0.6034, 0.9506, 0.8426], ["O", 0.2861, 0.557, 0.96], ["O", 0.6805, 0.5576, 0.8123], ["Si", 0.6448, 0.6002, 0.4683], ["B", 0.3214, 0.319, 0.7484], ["Si", 0.4036, 0.6064, 0.936], ["O", 0.3543, 0.8864, 0.9867], ["O", 0.8346, 0.203, 0.8974], ["B", 0.9123, 0.9318, 0.8884], ["B", 0.3286, 0.6169, 0.8569], ["O", 0.7083, 0.7097, 0.4455], ["O", 0.8362, 0.2472, 0.7349], ["O", 0.6657, 0.8958, 0.6391], ["O", 0.5938, 0.5739, 0.6754], ["O", 0.6814, 0.2071, 0.5373], ["O", 0.3742, 0.512, 0.8418], ["O", 0.0546, 0.3621, 0.5137], ["O", 0.9001, 0.0007, 0.528], ["O", 0.1338, 0.6218, 0.4206], ["O", 0.4985, 0.3232, 0.8095], ["B", 0.4856, 0.1663, 0.6313], ["Si", 0.5014, 0.8788, 0.8167], ["O", 0.1579, 0.7886, 0.8914], ["O", 0.8848, 0.8825, 0.4229], ["B", 0.5215, 0.059, 0.9498], ["O", 0.9856, 0.3237, 0.6914], ["Si", 0.1609, 0.9076, 0.6009], ["O", 0.8417, 0.9745, 0.8586], ["O", 0.4757, 0.9191, 0.4367], ["O", 0.5393, 0.8956, 0.771], ["Si", 0.1662, 0.1297, 0.7374], ["B", 0.9264, 0.4192, 0.6752], ["O", 0.9889, 0.1998, 0.9584], ["Si", 0.7424, 0.9166, 0.8302], ["O", 0.9236, 0.8115, 0.8949], ["O", 0.0227, 0.1486, 0.7311], ["O", 0.7882, 0.0935, 0.6575], ["O", 0.0013, 0.7268, 0.6828], ["O", 0.9759, 0.5629, 0.5125], ["O", 0.772, 0.9506, 0.5816], ["O", 0.6634, 0.9822, 0.7127], ["O", 0.2265, 0.0944, 0.8541], ["O", 0.484, 0.1865, 0.5916], ["O", 0.3167, 0.4178, 0.7728], ["O", 0.0924, 0.0974, 0.497], ["Si", 0.8938, 0.1225, 0.9318], ["O", 0.044, 0.729, 0.958], ["Si", 0.7053, 0.7346, 0.5391], ["B", 0.3848, 0.9603, 0.5227], ["B", 0.8857, 0.7668, 0.68], ["O", 0.7491, 0.7709, 0.8333], ["O", 0.9777, 0.4897, 0.6467], ["B", 0.1265, 0.1162, 0.4595], ["O", 0.0231, 0.1727, 0.5634], ["O", 0.6477, 0.7737, 0.5818], ["O", 0.4794, 0.7157, 0.9559], ["O", 0.8623, 0.3506, 0.5533], ["O", 0.5554, 0.9406, 0.949], ["B", 0.1887, 0.786, 0.8524], ["Si", 0.3743, 0.8817, 0.4681], ["O", 0.4745, 0.1929, 0.5224], ["O", 0.6368, 0.4113, 0.5696], ["O", 0.2519, 0.691, 0.8365], ["O", 0.2613, 0.2437, 0.9026], ["Si", 0.037, 0.7331, 0.9103], ["O", 0.7439, 0.8614, 0.5187], ["Si", 0.646, 0.67, 0.8406], ["O", 0.7323, 0.4823, 0.4696], ["O", 0.3188, 0.0019, 0.4907], ["B", 0.0895, 0.7661, 0.6586], ["O", 0.6481, 0.6177, 0.8852], ["O", 0.1533, 0.8806, 0.829], ["Si", 0.7425, 0.9635, 0.6738], ["O", 0.6242, 0.1055, 0.4217], ["O", 0.2011, 0.2092, 0.4503], ["Si", 0.8, 0.4728, 0.8132], ["O", 0.4337, 0.8493, 0.5118], ["O", 0.3704, 0.9108, 0.6635], ["Si", 0.0327, 0.053, 0.5366], ["B", 0.8049, 0.9397, 0.5425], ["B", 0.7774, 0.3437, 0.7503], ["O", 0.7576, 0.2458, 0.6115], ["O", 0.6546, 0.3466, 0.7513], ["Si", 0.6395, 0.5174, 0.9201], ["B", 0.2567, 0.2095, 0.8638], ["B", 0.0086, 0.4832, 0.6081], ["O", 0.5904, 0.1278, 0.7711], ["O", 0.2169, 0.2659, 0.738], ["B", 0.706, 0.3621, 0.468], ["O", 0.3681, 0.3808, 0.424], ["O", 0.6, 0.3205, 0.4844], ["O", 0.8277, 0.6627, 0.5484], ["O", 0.8619, 0.8863, 0.6838], ["O", 0.1974, 0.0258, 0.6262], ["Si", 0.326, 0.7839, 0.6445], ["O", 0.9141, 0.4234, 0.8943], ["O", 0.3786, 0.2824, 0.9705], ["B", 0.5136, 0.6003, 0.6456], ["O", 0.2794, 0.2929, 0.8357], ["O", 0.7937, 0.6885, 0.6739], ["O", 0.009, 0.4551, 0.4534], ["B", 0.948, 0.5233, 0.8739], ["O", 0.2783, 0.8174, 0.6], ["B", 0.5842, 0.2408, 0.5142], ["Si", 0.2369, 0.9961, 0.8189], ["B", 0.6938, 0.8729, 0.6008], ["O", 0.9691, 0.0128, 0.9122], ["Si", 0.0043, 0.3138, 0.5556], ["Si", 0.3201, 0.18, 0.9403], ["Si", 0.8009, 0.3358, 0.884], ["B", 0.7119, 0.1707, 0.6391], ["O", 0.5173, 0.7361, 0.8296], ["O", 0.3719, 0.9397, 0.8219], ["O", 0.1986, 0.0572, 0.7777], ["O", 0.5932, 0.1704, 0.6504], ["O", 0.5641, 0.1347, 0.9793], ["O", 0.8407, 0.4329, 0.7697], ["B", 0.9496, 0.2407, 0.7193], ["O", 0.0239, 0.6, 0.8925], ["Si", 0.295, 0.0365, 0.6615]]}, "definitions": "The barrier for holes is the channel's valence edge less the insulator's, and that for electrons is the insulator's conduction edge less the channel's. By our own rule, the glass's valence edge passes over one filled level for every 20 anions, which in oxides usually puts it 0.2 to 0.7 eV under the highest, and with nitrogen can put it further. Its conduction edge passes over up to as many empty levels that are spread over fewer than ten atoms.", "run_times": ["r²SCAN and HSE06 on the channel's crystal in our DFT code (8 atoms): 40 s on 16 vCPUs (AMD EPYC).", "melt, quench and vibrations of the glass with PET-MAD, 6 runs (121 atoms): 1,122 to 1,188 s each on 4 vCPUs (Intel Xeon).", "r²SCAN relaxation of the glass in our DFT code, 6 runs (121 atoms): 136 to 361 s each on 16 vCPUs (AMD EPYC, Intel Xeon).", "levels of the glass in our DFT code, once with HSE06 and twice with dielectric-dependent PBE0, 6 runs (121 atoms): 180 to 384 s each on 16 vCPUs (AMD EPYC, Intel Xeon).", "melt and quench of the insulator on the channel with PET-MAD, 10 runs (247 atoms): 1,205 to 1,570 s each on 16 vCPUs (AMD EPYC, Intel Xeon).", "r²SCAN relaxation of the stack in our DFT code, 10 runs (247 atoms): 220 to 600 s each on 16 vCPUs (AMD EPYC, Intel Xeon)."]}